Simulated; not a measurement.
{"formula": "LaCoPdSi2", "space_group": "I-4m2", "property": "band gap", "method": {"name": "HSE06, without phonons or spin–orbit coupling", "program": "dft", "known_error": "In our tests HSE06 closed several narrow gaps, of up to 0.3 eV, and an optical one of 0.75 eV. A zero can also be false where the real crystal has a lower symmetry."}, "notes": ["The remaining notes are on the crystal's structure and ground state.", "r²SCAN puts the magnetic metals Cr, Fe and Co too low in energy beside many of their compounds, so one that has been made can seem unstable, most of all where that element is among its competing phases.", "r²SCAN can give a metal moments that are too large, or that the real one lacks, and can choose the wrong order."], "caution": "The crystal's structure or ground state is in some doubt; see the notes after the results.", "values": {"band_gap_eV": 0.0}, "structure": {"cell": {"a": 4.182, "c": 9.97}, "sites": [["La", "2a", 0, 0, 0], ["Co", "2c", 0, 0.5, 0.25], ["Pd", "2d", 0, 0.5, 0.75], ["Si", "4e", 0, 0, 0.3726]], "relaxed_in": "r²SCAN", "starting_structure": "a calculated one from the Open Quantum Materials Database"}, "ground_state": {"method": "r²SCAN", "program": "dft", "energy_above_hull_meV_per_atom": 15, "band_gap_eV": 0.0, "magnetic_order": "antiferromagnetic", "kind_of_order_is_decided_in_this_method": false}, "notes_on_the_results": {"notes": ["The remaining notes are on the crystal's structure and ground state.", "The magnetic order is undecided, since the lowest states are too close to rank with confidence."]}, "run_times": {"this_property": ["HSE06 single point with band energies (10 atoms, 90 k-points, bands at 12 k-points, spin-polarised): 56 s on 16 vCPUs (AMD EPYC).", "HSE06 single point (10 atoms, 90 k-points, spin-polarised): 28 s on 16 vCPUs (AMD EPYC).", "Together these used 22 vCPU-minutes."]}}